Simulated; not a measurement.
{"formula": "LiBa4CuO4(CO3)2", "space_group": "I-42m", "property": "orbital make-up of the electronic states", "method": {"name": "r²SCAN, with Löwdin's projections of the states", "program": "our DFT code", "known_error": "In our tests on 61 crystals, our DFT code and VASP agreed within 0.05 eV on a centre and 1 point on a share nine times in ten, but another choice of orbitals often changes a share by 10 to 60% of itself, and typically moves a centre by 0.1 eV, or by 0.3 for an early metal's d and 0.7 for a metal's p."}, "notes": ["Our DFT code projects the states on free atoms' orbitals, made orthogonal by Löwdin's method, and our own script averages over energy, so counts and shares are approximate.", "A shell's centre is the mean energy of the middle 80% of its filled states, over all its element's atoms, and its marks are the means around their 10% and 90% points. Its count includes its share of the bonds, so a formally empty shell has one too.", "What a shell has below the lowest energy that is counted, as in the 2s bands of N, O and F, is left out, so its count can be short.", "Energies are from the valence-band top, and states are counted down to −12 eV, or −17 for Ba 5p. A shell may have gaps between its marks, so its centre is a mean and needn't be a level. Weight in a distant band can pull a mark far out, and the centre too.", "The shares of the highest filled and the lowest empty state are means over any states that are degenerate with them. Those within 0.3 eV can differ, since a flatter band nearby can outweigh that state.", "The rest of the states lies in shells that aren't named, such as most elements' outer s, or in no orbital, as between the atoms. Most metals' empty p shells aren't projected on, so their neighbours' counts and shares take in part of that weight.", "The empty d shell of Ba is projected on for the shares, and not for the counts.", "The d shell of Ba is wide enough to take in part of the neighbours' states, so its weight in the filled states can be too high.", "These states are calculated without spin–orbit coupling, which would split Ba 5p.", "The remaining notes are on the crystal's structure and ground state.", "In our tests on oxides and fluorides of Cu or Ag that is beyond divalent, the gap in r²SCAN was typically 45 to 65% narrower than HSE06's, which may itself be too wide."], "values": {"filled_shells": {"Ba 5p": {"electrons_per_atom": 5.9, "centre_eV": -11.03, "lower_mark_eV": -11.5, "upper_mark_eV": -9.7}, "Cu 3d": {"electrons_per_atom": 9.0, "centre_eV": -3.07, "lower_mark_eV": -4.4, "upper_mark_eV": -0.7}, "C 2p": {"electrons_per_atom": 1.4, "centre_eV": -6.71, "lower_mark_eV": -7.7, "upper_mark_eV": -6.3}, "O 2p": {"electrons_per_atom": 5.0, "centre_eV": -2.9, "lower_mark_eV": -7.4, "upper_mark_eV": -0.6}}, "shares_within_0.3_eV_of_the_valence_band_top_percent": {"O 2p": 93, "Ba 5d": 5, "the rest": 2}, "shares_within_0.3_eV_of_the_conduction_band_bottom_percent": {"O 2p": 52, "Cu 3d": 36, "Ba 5d": 4, "the rest": 8}, "shares_of_the_highest_filled_state_percent": {"O 2p": 96, "Ba 5d": 3, "the rest": 1}, "shares_of_the_lowest_empty_state_percent": {"O 2p": 47, "Cu 3d": 37, "Ba 5d": 5, "the rest": 10}}, "structure": {"cell": {"a": 5.761, "c": 15.256}, "sites": [["Li", "2a", 0, 0, 0], ["Ba", "8h", 0, 0.5, 0.1178], ["Cu", "2b", 0, 0, 0.5], ["C", "4e", 0, 0, 0.2262], ["O", "4e", 0, 0, 0.1409], ["O", "8i", 0.1381, 0.1381, 0.2666], ["O", "8i", 0.2269, 0.2269, 0.5015]], "relaxed_in": "r²SCAN", "starting_structure": "a calculated one from the Materials Project"}, "ground_state": {"method": "r²SCAN", "program": "our DFT code", "energy_above_hull_meV_per_atom": 0, "magnetic_order": "none"}, "notes_on_the_results": {"notes": ["The highest energy at which Ba 5p holds most of the states is −10.45 eV, and the next band begins 1.55 eV above that."]}, "run_times": {"this_property": ["Our DFT code, r²SCAN single point with density of states, 2 runs (18 atoms, 5×5×5 k-mesh, 11×11×11 k-mesh for the density of states): 41 to 42 s each on 16 vCPUs (AMD EPYC).", "Of these, the runs added for the analysis of the shells (methods run: r²SCAN) used 11 vCPU-minutes.", "Of these, the runs added for the analysis of the band edges (methods run: r²SCAN) used 11 vCPU-minutes.", "A calculation may also rest on runs that weren't added for it."]}}